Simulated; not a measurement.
{"property": "formation energy and charge levels of a defect in a 2D semiconductor or insulator", "host": "monolayer HfSe₂ (1T)", "formula": "HfSe2", "defect": "an adatom of Ni", "symbol": "Ni_ad", "series": ["Adatoms on monolayer HfSe₂, with what is put in changing", "Monolayers with Ni as an adatom, with the host changing"], "method": "Plane-wave PAW DFT in our DFT code, on a free-standing monolayer that repeats only in its plane, with no symmetry and no vibrations. r²SCAN+rVV10 made 101 rough relaxations in a cell of 36 sites at one k-point, from different sites, remade bonds, random moves and net spins, and from the lowest neutral shapes among 120 relaxations in the learned potential PET-MAD and in another. r²SCAN+rVV10 relaxed the lowest few at each charge in the main cell of 108 sites at Γ, and HSE06, which has no dispersion here, relaxed the lowest few of those, and each charge's shape at the next. r²SCAN+rVV10 also tried HSE06's lowest. rev-vdW-DF2 relaxed only r²SCAN+rVV10's lowest, or failing that HSE06's. Each of these three functionals has its own lattice, which is held. Forces were brought under 0.025 eV/Å. The charges from −2 to +2 were tried. The screened hybrid is a single point on HSE06's structure. It is r²SCAN with a share of exact exchange that follows the sheet's calculated screening, from 8% at short range to 100% at long range. Spin–orbit coupling is only in the values that name it, which are single points with any moment along the normal. Each listed charge's lowest state in the main cell was tested by our DFT code's search for lower electronic states. A charged cell is corrected to a lone defect by our own form of the dielectric-slab correction (after Komsa and others, Phys. Rev. X 4, 031044), with r²SCAN+rVV10's static polarisabilities and the far atoms' potentials.", "lab_check_and_known_error": "This kind missed its lab check for levels, sites and ionisation energies, and passed it for the type of doping. The levels were measured by tunnelling in Mo and W dichalcogenides on substrates, while these sheets are free, and are themselves uncertain by 0.1 to 0.35 eV. With spin–orbit shifts added, HSE06's one-electron levels missed 21 measured depths by 0.30 eV on average (14% of the gap, against a mark of 10%), mostly by being shallower, and ordered 87% of clearly different pairs rightly. Its charge transition levels missed 12 by 0.29 eV (15%), the screened hybrid's by 0.27 (14%), and both ordered only 55% rightly. HSE06 had the measured type of doping in 24 of 26 cases, and the site, shape or spin in 10 of 14, some of them measured on thicker crystals, and two hosts' ionisation energies missed by 3% on average. Before doubtful measurements were set aside those were 25 of 29, 10 of 15 and, for three hosts, 6%. No formation energy was checked against a measurement. In r²SCAN+rVV10, and mostly in Mo and W dichalcogenides, a cell about twice as large moved formation energies and levels by 0.02 eV on average (under 1% of the mean energy or gap), though a shallow carrier's can move by 0.2. In that functional VASP repeated 49 formation energies to 0.02 eV on average (0.7% of their mean size), and 99 levels to under 0.01 eV (0.3% of the gap). In 59 cases from across this kind, a search with three times the starts found an HSE06 state that was over 0.1 eV lower (4% of a typical gap) at 10 of 195 charges, by up to 0.85 eV, though at none in a Mo or W dichalcogenide.", "definitions": "A defect counts as named while its guests stay near their sites and no other atom leaves its own by most of a bond. Other defects of the same atoms, such as swaps, weren't searched in full. Charge transition levels are thermodynamic, between the lowest shapes and spins found at each charge, and include the weakly screened energy of charging a sheet in vacuum. Of the band gaps, only the screened hybrid's and G₀W₀'s have that energy too, so a level just beyond another method's edge (a negative depth) can be inside a free sheet's gap. The screened hybrid's depths can be a few tenths of an eV too large, as its gap is mostly wider than G₀W₀'s and lacks spin–orbit coupling. A substrate or a dielectric would narrow the gap, and make donors and acceptors shallower. A carrier spreads over the cell if its mean weight on the outer half of the atoms is over 60% of that on all. A charge that is only such a carrier isn't counted, and a method that doesn't hold a charge has no value for its levels. A defect that is positive at mid-gap acts as a donor, and one that is negative as an acceptor, while a neutral one may still be a deep trap. There two charges are given where a level lies within 0.1 eV, and a neutral defect's spread carrier counts as given up. The screening length is 2π times the in-plane polarisability. One-electron levels are Kohn–Sham eigenvalues above that method's valence band, aligned by the far atoms with no charge correction. They're among the ten bands on either side of the last filled one, less those that spread over the cell. Without spin or spin–orbit coupling each holds two electrons. HSE06's solid reservoirs have r²SCAN+rVV10's cells, which are scaled to its own minimum unless they hold layers, chains or molecules. In a limit that is rich in one of the host's elements, the monolayer sets the other's, and no further compound is considered. A method in which the monolayer is unstable against its elements has no such limits. Heights count from the bent sheet, and nearest atoms are in Å from the defect's middle, with z along the normal. Moments are Hirshfeld's. A small v is a vacancy.", "notes": ["The functionals differ over magnetic metals, and HSE06 suits them least, so formation energies from metallic Ni are less sure, though the levels don't rest on that. In HSE06, r²SCAN+rVV10 and rev-vdW-DF2 that metal has 0.9, 0.7 and 0.6 μB, and a cohesion of 3.4, 4.8 and 4.9 eV an atom.", "Ni_ad(+2) is counted, in r²SCAN+rVV10 and the runs that start from it, with another shape. There: One Ni lies 0.27 Å beyond the sheet's outer plane of atoms, in line with a site of Se on the sheet's far side along the normal, with 3 Se at 2.26 Å and 3 Hf at 2.87 Å.", "In the screened hybrid the charge +2 is stable over less than 0.15 eV, which is within the method's error."], "host_values": {"lattice_constants_Å": {"HSE06": [3.771], "r²SCAN+rVV10": [3.755], "rev-vdW-DF2": [3.75]}, "bonds_in_HSE06_Å": {"Hf–Se": [2.68]}, "band_gap_eV": {"HSE06": 1.36, "screened hybrid": 2.06, "r²SCAN+rVV10": 0.95, "rev-vdW-DF2": 0.57, "r²SCAN+rVV10 with spin–orbit coupling": 0.78, "G₀W₀ from r²SCAN, on HSE06's structure": 2.03}, "valence_band_from_the_vacuum_eV": {"HSE06": -6.14, "screened hybrid": -6.49, "r²SCAN+rVV10": -5.9, "rev-vdW-DF2": -5.69, "r²SCAN+rVV10 with spin–orbit coupling": -5.71}, "static_screening_length_in_r²SCAN+rVV10_Å": 133.8, "formation_energy_eV_per_formula_unit": {"HSE06": -4.65, "r²SCAN+rVV10": -4.4, "rev-vdW-DF2": -3.82}}, "formation_energy_when_neutral_eV": {"from fcc Ni": {"HSE06": 0.61, "r²SCAN+rVV10": 0.83, "rev-vdW-DF2": 0.62}}, "energy_released_as_the_free_neutral_atom_joins_the_sheet_eV": {"HSE06": 2.76, "r²SCAN+rVV10": 4.01, "rev-vdW-DF2": 4.26}, "charge_with_the_Fermi_level_at_mid_gap": {"HSE06": "+1 or 0", "screened hybrid": "0", "r²SCAN+rVV10": "0", "rev-vdW-DF2": "0"}, "charges_stable_within_the_gap": {"HSE06": [1, 0], "screened hybrid": [2, 1, 0, -1]}, "charge_transition_levels": [{"transition": "(+2/+1)", "caution": "Some of these results are doubtful; see the notes after them.", "from_the_vacuum_eV": {"HSE06": -6.53, "screened hybrid": -6.48, "r²SCAN+rVV10": -6.24}, "above_the_valence_band_eV": {"HSE06": -0.39, "screened hybrid": 0.01, "r²SCAN+rVV10": -0.34}, "below_the_conduction_band_eV": {"HSE06": 1.76, "screened hybrid": 2.04, "r²SCAN+rVV10": 1.29}, "notes_on_the_results": {"caution": ["The defect overlaps its images, so this value depends on the cell's size. In r²SCAN+rVV10 it moves by -0.30 eV from Γ to the zone's boundary. At the charge +2, r²SCAN+rVV10 has another shape or spin than HSE06, and rev-vdW-DF2 starts from that. At the charge +2 the same atoms were 0.3 eV lower as another defect, in r²SCAN+rVV10's rough search, though against the neutral state the counted one then gained most of that in the main cell. At the charge +1 the same atoms were 0.2 eV lower as another defect, in r²SCAN+rVV10's rough search, which isn't counted."]}}, {"transition": "(+1/0)", "caution": "Some of these results are doubtful; see the notes after them.", "from_the_vacuum_eV": {"HSE06": -5.44, "screened hybrid": -5.78, "r²SCAN+rVV10": -5.86, "r²SCAN+rVV10 with spin–orbit coupling": -5.81}, "above_the_valence_band_eV": {"HSE06": 0.7, "screened hybrid": 0.71, "r²SCAN+rVV10": 0.04, "r²SCAN+rVV10 with spin–orbit coupling": -0.1}, "below_the_conduction_band_eV": {"HSE06": 0.66, "screened hybrid": 1.34, "r²SCAN+rVV10": 0.91, "r²SCAN+rVV10 with spin–orbit coupling": 0.88}, "notes_on_the_results": {"caution": ["At the charge +1 the same atoms were 0.2 eV lower as another defect, in r²SCAN+rVV10's rough search, which isn't counted."]}}, {"transition": "(0/-1)", "from_the_vacuum_eV": {"HSE06": -4.73, "screened hybrid": -4.75, "r²SCAN+rVV10": -4.86, "r²SCAN+rVV10 with spin–orbit coupling": -4.85}, "above_the_valence_band_eV": {"HSE06": 1.41, "screened hybrid": 1.74, "r²SCAN+rVV10": 1.04, "r²SCAN+rVV10 with spin–orbit coupling": 0.87}, "below_the_conduction_band_eV": {"HSE06": -0.05, "screened hybrid": 0.31, "r²SCAN+rVV10": -0.08, "r²SCAN+rVV10 with spin–orbit coupling": -0.08}}, {"transition": "(-1/-2)", "from_the_vacuum_eV": {"HSE06": -4.37, "screened hybrid": -4.38, "r²SCAN+rVV10": -4.51, "r²SCAN+rVV10 with spin–orbit coupling": -4.5}, "above_the_valence_band_eV": {"HSE06": 1.77, "screened hybrid": 2.11, "r²SCAN+rVV10": 1.39, "r²SCAN+rVV10 with spin–orbit coupling": 1.22}, "below_the_conduction_band_eV": {"HSE06": -0.4, "screened hybrid": -0.06, "r²SCAN+rVV10": -0.43, "r²SCAN+rVV10 with spin–orbit coupling": -0.43}}], "agreement_of_the_methods": "HSE06, r²SCAN+rVV10 and rev-vdW-DF2 agree on the sign of the formation energy from the elements, and span 0.22 eV, or 27% of the largest. HSE06, screened hybrid, r²SCAN+rVV10 and rev-vdW-DF2 agree on its charge at mid-gap, though a level lies close to there. From the vacuum, the 3 functionals' (+2/+1) levels span 0.29 eV, or 21% of HSE06's gap. From the vacuum, the 3 functionals' (+1/0) levels span 0.42 eV, or 31% of HSE06's gap. From the vacuum, the 3 functionals' (0/-1) levels span 0.13 eV, or 10% of HSE06's gap. From the vacuum, the 3 functionals' (-1/-2) levels span 0.14 eV, or 10% of HSE06's gap.", "states": [{"charge": 2, "method": "HSE06", "net_spin_μB": 2, "structure": "One Ni lies 0.99 Å beyond the sheet's outer plane of atoms, in line with a site of Hf along the normal, with 3 Se at 2.35 Å and 1 Hf at 2.88 Å. The sheet bends by 0.2 Å across the cell.", "largest_moments_μB": ["Ni 1.49", "Se 0.09", "Se 0.09", "Se 0.09"], "Bader_charges_e": ["Ni +0.73"], "one_electron_levels_in_the_gap_eV": {"HSE06": ["1.03 (×2): down, empty, 65% on Ni, 26% on Se, 9% on Hf"]}, "charge_correction_eV": 1.9, "nearest_atoms": ["Ni 0.00 0.00 2.42", "Se 1.84 -1.06 1.42", "Se 0.00 2.13 1.42", "Se -1.84 -1.06 1.42", "Hf 0.00 0.00 -0.47"]}, {"charge": 1, "method": "HSE06", "net_spin_μB": 1, "structure": "One Ni lies 0.48 Å beyond the sheet's outer plane of atoms, in line with a site of Se on the sheet's far side along the normal, with 3 Se at 2.32 (×2) and 2.35 Å and 3 Hf at 2.94 and 3.02 (×2) Å.", "largest_moments_μB": ["Ni 0.93"], "Bader_charges_e": ["Ni +0.38"], "one_electron_levels_in_the_gap_eV": {"HSE06": [], "r²SCAN+rVV10 with spin–orbit coupling": ["0.22: empty"]}, "charge_correction_eV": 0.47, "nearest_atoms": ["Ni 0.00 0.00 2.09", "Se 0.06 -2.28 1.68", "Se -1.95 1.20 1.68", "Se 2.00 1.16 1.66", "Hf -1.86 -1.07 0.09", "Hf 1.96 -1.09 0.07", "Hf 0.04 2.24 0.07", "Se 0.04 0.02 -1.44"], "next_states_found": [{"higher_by_eV": {"HSE06": 0.1}, "net_spin_μB": 1, "structure": "One Ni lies 0.88 Å beyond the sheet's outer plane of atoms, in line with a site of Hf along the normal, with 3 Se at 2.38 Å and 1 Hf at 2.63 Å."}]}, {"charge": 0, "method": "HSE06", "net_spin_μB": 0, "structure": "One Ni lies 0.18 Å beyond the sheet's outer plane of atoms, in line with a site of Se on the sheet's far side along the normal, with 3 Se at 2.29 Å and 3 Hf at 2.76 Å.", "Bader_charges_e": ["Ni -0.04"], "one_electron_levels_in_the_gap_eV": {"HSE06": [], "r²SCAN+rVV10 with spin–orbit coupling": []}, "nearest_atoms": ["Ni 0.00 0.00 1.80", "Se 1.98 1.14 1.67", "Se 0.00 -2.28 1.67", "Se -1.98 1.14 1.67", "Hf 1.87 -1.08 0.09", "Hf 0.00 2.16 0.09", "Hf -1.87 -1.08 0.09", "Se 0.00 0.00 -1.52"], "next_states_found": [{"higher_by_eV": {"HSE06": 0.4}, "net_spin_μB": 2, "structure": "One Ni lies 0.41 Å beyond the sheet's outer plane of atoms, in line with a site of Se on the sheet's far side along the normal, with 3 Se at 2.32 (×2) and 2.35 Å and 3 Hf at 2.90 and 2.96 (×2) Å."}]}, {"charge": -1, "method": "HSE06", "net_spin_μB": 1, "structure": "One Ni lies 0.12 Å beyond the sheet's outer plane of atoms, in line with a site of Se on the sheet's far side along the normal, with 3 Se at 2.29 Å and 3 Hf at 2.72 Å.", "largest_moments_μB": ["Hf 0.07", "Hf 0.07", "Hf 0.07", "Hf 0.06", "Hf 0.06", "Hf 0.06"], "Bader_charges_e": ["Ni -0.09"], "one_electron_levels_in_the_gap_eV": {"HSE06": ["1.15: up, filled, 58% on Hf, 37% on Se, 5% on Ni"], "r²SCAN+rVV10 with spin–orbit coupling": ["0.67: filled"]}, "charge_correction_eV": 0.42, "nearest_atoms": ["Ni 0.00 0.00 1.73", "Se 1.98 1.14 1.67", "Se 0.00 -2.29 1.68", "Se -1.98 1.15 1.68", "Hf 0.00 2.15 0.08", "Hf 1.86 -1.08 0.08", "Hf -1.86 -1.08 0.07", "Se 0.00 0.00 -1.56"]}, {"charge": -2, "method": "HSE06", "net_spin_μB": 0, "structure": "One Ni lies 0.07 Å beyond the sheet's outer plane of atoms, in line with a site of Se on the sheet's far side along the normal, with 3 Se at 2.30 Å and 3 Hf at 2.68 Å.", "Bader_charges_e": ["Ni -0.14"], "one_electron_levels_in_the_gap_eV": {"HSE06": ["1.20: filled, 59% on Hf, 37% on Se, 5% on Ni"], "r²SCAN+rVV10 with spin–orbit coupling": ["0.70 (×2): filled"]}, "charge_correction_eV": 1.7, "nearest_atoms": ["Ni 0.00 0.00 1.69", "Se 1.99 1.15 1.69", "Se 0.00 -2.30 1.69", "Se -1.99 1.15 1.69", "Hf 1.86 -1.07 0.08", "Hf 0.00 2.14 0.08", "Hf -1.86 -1.07 0.08", "Se 0.00 0.00 -1.57"]}], "lowest_neutral_shapes_of_the_search": [{"method": "r²SCAN+rVV10, roughly, in the small cell", "above_the_lowest_eV": 0.0, "net_spin_μB": 0, "structure": "One Ni lies 0.16 Å beyond the sheet's outer plane of atoms, in line with a site of Se on the sheet's far side along the normal, with 3 Se at 2.28 Å and 3 Hf at 2.74 Å."}, {"method": "r²SCAN+rVV10, roughly, in the small cell", "above_the_lowest_eV": 0.63, "net_spin_μB": 0, "structure": "One Ni lies 0.55 Å beyond the sheet's outer plane of atoms, in line with a site of Hf along the normal, with 3 Se at 2.30 Å and 1 Hf at 2.35 Å."}], "run_times": ["r²SCAN+rVV10 single point in our DFT code (36 atoms): 17 s on 4 vCPUs (AMD EPYC).", "r²SCAN+rVV10 rough relaxations of the search, up to eight in turn, in our DFT code, 19 runs (37 atoms): 106 to 3,797 s each on 4 vCPUs (AMD EPYC, Intel Xeon).", "relaxations with a learned potential, and not DFT (37 atoms): 9 s on one shared H100.", "relaxations with the learned potential PET-MAD, and not DFT (37 atoms): 97 s on 16 vCPUs (AMD EPYC).", "r²SCAN+rVV10 single point in our DFT code, 7 runs (108 to 109 atoms): 53 to 240 s each on 16 vCPUs (AMD EPYC, Intel Xeon).", "r²SCAN+rVV10 relaxation in our DFT code, 9 runs (109 atoms): 109 to 633 s each on 16 vCPUs (Intel Xeon).", "HSE06 single point in our DFT code (108 atoms): 14 s on one H200.", "HSE06 relaxation in our DFT code, 11 runs (109 atoms): 14 to 49 s each on one H200.", "HSE06 relaxation in our DFT code (109 atoms): 323 s on 16 vCPUs (AMD EPYC).", "HSE06 search for a lower electronic state in our DFT code, 4 runs (109 atoms): 54 to 121 s each on one H200.", "r²SCAN+rVV10 search for a lower electronic state in our DFT code, 5 runs (109 atoms): 599 to 1,069 s each on 16 vCPUs (AMD EPYC, Intel Xeon).", "screened hybrid single point in our DFT code (108 atoms): 35 s on one H200.", "screened hybrid single point with a search for a lower electronic state in our DFT code, 4 runs (109 atoms): 67 to 292 s each on one H200.", "rev-vdW-DF2 single point in our DFT code (108 atoms): 38 s on 16 vCPUs (AMD EPYC).", "rev-vdW-DF2 relaxation with a search for a lower electronic state in our DFT code, 5 runs (109 atoms): 115 to 529 s each on 16 vCPUs (AMD EPYC, Intel Xeon).", "r²SCAN+rVV10 spin–orbit single point in our DFT code (108 atoms): 21 s on one H100.", "r²SCAN+rVV10 spin–orbit single point with a search for a lower electronic state in our DFT code, 4 runs (109 atoms): 26 to 121 s each on one H200.", "HSE06 search for a lower electronic state in our DFT code, in which at least one calculation stopped for want of memory, 2 runs (109 atoms): 1,559 to 2,595 s each on 16 vCPUs (AMD EPYC, Intel Xeon).", "HSE06 search for a lower electronic state in our DFT code, 2 runs (109 atoms): 2,432 to 3,580 s each on 60 vCPUs (Intel Xeon).", "screened hybrid single point with a search for a lower electronic state in our DFT code (109 atoms): 3,397 s on 32 vCPUs (Intel Xeon).", "r²SCAN+rVV10 spin–orbit single point with a search for a lower electronic state in our DFT code (109 atoms): 457 s on 32 vCPUs (Intel Xeon)."]}